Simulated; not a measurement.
{"formula": "Ba2AgZn2", "space_group": "Amm2", "property": "Bader charges", "method": {"name": "r²SCAN, with Bader's analysis of the density", "program": "our DFT code", "known_error": "In our tests on over 100 crystals, our DFT code's and VASP's mean charges of an element differed by 0.01 e in the median, and by about 0.3 e at most, in perchlorates, where our DFT code's match a calculation with all the electrons."}, "notes": ["Sites are numbered by element in the order of the structure's list, and are given only where an element's atoms differ by 0.05 e or more.", "A Bader charge is not an oxidation state: in a salt it's usually smaller, and in an alloy it also counts how the atoms share the space.", "Our own script averages the atoms' charges, and gives any maximum of the density on a bond between two like atoms of a non-metal or metalloid to those atoms.", "Electrons between the atoms, as in an electride, count as an atom's unless the density has a maximum there."], "values": {"mean_charges_e": {"Ba": 1.12, "Ag": -0.84, "Zn": -0.7}, "charges_of_unlike_sites_e": {"Zn1": -0.91, "Zn2": -0.49}, "mean_basin_volumes_Å3": {"Ba": 30.4, "Ag": 30.7, "Zn": 31.9}}, "structure": {"cell": {"a": 4.324, "b": 4.478, "c": 16.026}, "sites": [["Ba", "2a", 0, 0, 0], ["Ba", "2a", 0, 0, 0.237], ["Ag", "2b", 0.5, 0, 0.413], ["Zn", "2b", 0.5, 0, 0.6175], ["Zn", "2b", 0.5, 0, 0.8256]], "relaxed_in": "r²SCAN", "starting_structure": "a calculated one from the Alexandria database"}, "ground_state": {"method": "r²SCAN", "program": "our DFT code", "energy_above_hull_meV_per_atom": 66, "magnetic_order": "none"}, "notes_on_the_results": {"notes": ["The remaining notes are on the crystal's structure and ground state.", "Another structure of this formula, one from Alexandria in space group C2/m, lies 31 meV per atom below the crystal."]}, "run_times": {"this_property": ["Our DFT code, r²SCAN single point with Bader charges (5 atoms, 576 k-points): 53 s on 4 vCPUs (Intel Xeon)."]}}